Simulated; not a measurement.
{"formula": "Sr(O2)Br2", "space_group": "C2/m", "property": "refractive index and optical absorption", "method": {"name": "r²SCAN+rVV10 by independent particles, moved to HSE06's gap, without excitons, local fields, phonons or spin–orbit coupling", "program": "dft", "known_error": "We have no test on magnets, and in our tests on 54 other crystals with direct gaps over 1.2 eV, it missed the refractive index measured below the gap by 3% on average."}, "notes": ["In a magnet one shift for all transitions is crude, and those within an ion's own shell, which colour many such crystals, are missing. Local fields would lower the index and the absorption most for light polarised perpendicular to its layers. In our tests on four layered semiconductors, that index less the one within the layers was 0.2 to 0.6 too high, so a large birefringence may be half the real one, and a small one many times too small or of the wrong sign.", "Local fields, which are strong in an O–O pair, would lower the index most along its bond, and can halve the birefringence.", "The onsets share the error of HSE06's gap. We have no test on such magnets, and in our tests on 44 magnetic insulators of 3d metals HSE06 missed the measured gap by 0.7 eV on average.", "The remaining notes are on the crystal's structure and ground state.", "Where the moments lie on non-metals, the gap in r²SCAN+rVV10 can be far narrower than a hybrid functional's.", "r²SCAN+rVV10 can choose the wrong magnetic order, or give one to a crystal that really has none."], "values": {"refractive_index_at_long_wavelengths": 1.59, "electronic_permittivity": 2.52, "refractive_index_at_589_nm": 1.61, "refractive_index_at_589_nm_by_polarisation": {"at 23° from c": 1.56, "along b": 1.6, "at 14° from a": 1.66}, "birefringence_at_long_wavelengths": 0.098, "birefringence_at_589_nm": 0.103, "abbe_number": 45, "onset_of_direct_absorption_at_1_per_μm_eV": 4.7, "onset_above_band_gap_eV": 0.01, "onset_of_direct_absorption_at_10_per_μm_eV": 7.6, "direct_absorption_at_589_nm_per_μm": 0, "efficiency_of_an_ideal_solar_cell_0.5_μm_thick_by_direct_absorption_percent": 0.0}, "structure": {"cell": {"a": 7.833, "b": 4.558, "c": 8.476, "beta": 98.61}, "sites": [["Sr", "2a", 0, 0, 0], ["Br", "4i", 0.3641, 0, 0.1862], ["O", "4i", 0.0687, 0, 0.476]], "relaxed_in": "r²SCAN+rVV10", "starting_structure": "a calculated one from the Alexandria database"}, "ground_state": {"method": "r²SCAN+rVV10", "program": "dft", "energy_above_hull_meV_per_atom": 49, "magnetic_order": "antiferromagnetic"}, "notes_on_the_results": {"notes": ["Every transition is moved up by 1.47 eV, which makes the least direct gap 4.70 eV, as in HSE06. That is also its band gap, to within 0.02 eV.", "The transition across r²SCAN+rVV10's least direct gap is forbidden or nearly so: its Kane energy 2|p|²/m is under 0.01 eV. No transition at that point up to 3.0 eV higher has a mean Kane energy of 1 eV.", "Some polarisation reaches 1 per μm at 4.70 eV, and at 5.15 eV all of them do, a spread of 0.45 eV. The first polarisation lies at 10° from a and the last along b, 90° apart. In between, the strongest absorption falls back to 0.05 per μm, at 4.92 eV.", "Up to 12 eV, the mean ε₂, smoothed by 0.1 eV, has peaks of 0.22 at 5.5 eV, 3.5 at 8.0 eV, 6.8 at 9.3 eV and 4.2 at 10.3 eV."]}, "run_times": {"this_property": ["HSE06 single point with band energies (10 atoms, 16 k-points, bands at 4 k-points, spin-polarised): 14 s on 16 vCPUs (Intel Xeon).", "r²SCAN+rVV10 single point with independent-particle optics (10 atoms, 128 k-points, 99 bands, k·p interpolation between the k-points, spin-polarised): 45 s on 16 vCPUs (Intel Xeon).", "r²SCAN+rVV10 single point with independent-particle optics (10 atoms, 128 k-points, 1 k-point for the optics, 33 empty bands, spin-polarised): 40 s on 16 vCPUs (Intel Xeon).", "Together these used 26 vCPU-minutes."]}}